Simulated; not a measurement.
{"formula": "ZnNpF6·3H2O", "space_group": "C2/c", "property": "refractive index and optical absorption", "method": {"name": "r²SCAN by independent particles, moved to HSE06's gap, without excitons, local fields, phonons or spin–orbit coupling", "program": "dft", "known_error": "We have no test on magnets, and in our tests on 54 other crystals with direct gaps over 1.2 eV, it missed the refractive index measured below the gap by 3% on average."}, "notes": ["Spin–orbit coupling, which is left out, splits a partly filled f shell, and may change the gap and this spectrum markedly.", "The onsets share the error of HSE06's gap. We have no test on such magnets, and in our tests on four magnetic dioxides of actinides HSE06 missed the measured gap by 0.3 eV on average.", "The remaining notes are on the crystal's structure and ground state.", "A partly filled 5f shell has several states in r²SCAN, and a calculation can end in one that is up to 0.1 eV per atom above the lowest, with another gap and another ranking of the magnetic orders.", "The ground state's moments on neptunium are the spins alone, without the orbital moments that spin–orbit coupling brings. The real moments on neptunium, and their order, may be quite different, or they may vanish.", "r²SCAN puts the filled 5f levels of neptunium too high and the empty ones too low, so the real gap may be much wider than r²SCAN's, as it was by 1.5 to 2 eV in our tests of three dioxides.", "r²SCAN can choose the wrong magnetic order, or give one to a crystal that really has none."], "caution": "Some of these results are doubtful; see the notes after them.", "values": {"refractive_index_at_long_wavelengths": 1.54, "electronic_permittivity": 2.36, "refractive_index_at_589_nm": 1.55, "refractive_index_at_589_nm_by_polarisation": {"along b": 1.53, "at 28° from c": 1.55, "at 30° from a": 1.57}, "birefringence_at_long_wavelengths": 0.038, "birefringence_at_589_nm": 0.04, "abbe_number": 67, "onset_of_direct_absorption_at_1_per_μm_eV": 3.93, "onset_above_band_gap_eV": 0.04, "onset_of_direct_absorption_at_10_per_μm_eV": 6.15, "direct_absorption_at_589_nm_per_μm": 0, "efficiency_of_an_ideal_solar_cell_0.5_μm_thick_by_direct_absorption_percent": 0.0}, "structure": {"cell": {"a": 12.108, "b": 6.928, "c": 7.891, "beta": 91.93}, "sites": [["Zn", "4c", 0.25, 0.25, 0], ["Np", "4e", 0, 0.0138, 0.25], ["O", "4e", 0, 0.3755, 0.25], ["O", "8f", 0.1802, 0.4826, 0.5713], ["H", "8f", 0.057, 0.4543, 0.2001], ["H", "8f", 0.1458, 0.3822, 0.5015], ["H", "8f", 0.2305, 0.4167, 0.6524], ["F", "8f", 0.0708, 0.1327, 0.5079], ["F", "8f", 0.1203, 0.2109, 0.8405], ["F", "8f", 0.171, 0.1432, 0.2017]], "relaxed_in": "r²SCAN", "starting_structure": "a calculated one from the Open Quantum Materials Database"}, "ground_state": {"method": "r²SCAN", "program": "dft", "energy_above_hull_meV_per_atom": 0, "magnetic_order": "antiferromagnetic"}, "notes_on_the_results": {"notes": ["Every transition is moved up by 2.36 eV, which makes the least direct gap 3.91 eV, as in HSE06. That is also its band gap, to within 0.02 eV.", "The transition across r²SCAN's least direct gap, at Γ, is forbidden or nearly so: its Kane energy 2|p|²/m is under 0.01 eV. No transition at that point up to 3.0 eV higher has a mean Kane energy of 1 eV.", "Some polarisation reaches 1 per μm at 3.91 eV, and each has done so by 5.07 eV. But they don't all reach it at once until 5.82 eV.", "Up to 11 eV, the mean ε₂, smoothed by 0.1 eV, has 5 peaks, of which the lowest in energy and the most prominent are 0.40 at 6.1 eV, 0.90 at 7.1 eV, 0.84 at 8.1 eV and 1.0 at 10.2 eV.", "The shift exceeds the gap that it corrects, so the strength of the absorption near the edge is uncertain. Where that absorption is strong, the index is uncertain too, even at long wavelengths. In a magnet one shift for all transitions is crude, and those within an ion's own shell, which colour many such crystals, are missing. With Np, spin–orbit coupling could lower the edge by anything from almost nothing to about 1.2 eV, and no value from this spectrum is corrected for that. If p, d or f levels of Np form a band edge, spin–orbit coupling mixes them, which can brighten a weak or forbidden transition, though not one that parity forbids, and can shrink the spread between polarisations. r²SCAN misplaces the f levels of Np, so the transitions from or to them are unreliable."]}, "run_times": {"this_property": ["HSE06 single point with band energies, 2 runs (34 atoms, 3×3×3 k-mesh, bands at 5 k-points, spin-polarised): 4.7 to 6.9 min each on 16 vCPUs.", "PBEsol+U single point, 2 runs (34 atoms, 9 k-points, spin-polarised): 22 to 23 s each on 4 vCPUs.", "PBEsol+U search for the lowest filling of the orbitals (34 atoms, 9 k-points, spin-polarised, light settings): 95 s on 4 vCPUs (Intel Xeon).", "r²SCAN single point with independent-particle optics, 2 runs (34 atoms, 135 k-points, spin-polarised): 94 s (1 k-point for the optics, 69 empty bands) and 14 min (106 empty bands, k·p interpolation between the k-points) on 16 vCPUs (AMD EPYC).", "Together these used 7.5 vCPU-hours."]}}